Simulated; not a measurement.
{"formula": "Li2SrCaSb2", "space_group": "P-3m1", "property": "refractive index and optical absorption", "method": {"name": "r²SCAN+rVV10 by independent particles, moved to HSE06's gap, without excitons, local fields, phonons or spin–orbit coupling", "program": "dft", "known_error": "In our tests on 54 crystals with direct gaps over 1.2 eV, it missed the refractive index measured below the gap by 3% on average, while Abbe numbers were about a quarter too high, and absorption near the edge was often only half the measured."}, "notes": ["If p, d or f levels of Sb form a band edge, spin–orbit coupling mixes them, which can shrink the spread between polarisations.", "The remaining notes are on the crystal's structure and ground state.", "Without spin–orbit coupling, a narrow gap in r²SCAN+rVV10 of a compound of Sb, Te, Hg or Tl can be too wide as well as too narrow.", "With spin–orbit coupling a gap in r²SCAN+rVV10 is usually too narrow, so it needn't be nearer the real one than the gap without."], "caution": "Some of these results are doubtful; see the notes after them.", "structure": {"cell": {"a": 4.745, "c": 7.973}, "sites": [["Li", "2d", "1/3", "2/3", 0.3038], ["Sr", "1a", 0, 0, 0], ["Ca", "1b", 0, 0, 0.5], ["Sb", "2d", "1/3", "2/3", 0.7334]], "relaxed_in": "r²SCAN+rVV10", "starting_structure": "a calculated one from the Alexandria database"}, "values": {"refractive_index_at_long_wavelengths": 2.95, "electronic_permittivity": 8.7, "refractive_index_at_589_nm": 3.57, "refractive_index_at_589_nm_by_polarisation": {"across c": 3.55, "along c": 3.62}, "birefringence_at_long_wavelengths": 0.15, "birefringence_at_589_nm": 0.066, "abbe_number": null, "onset_of_direct_absorption_at_1_per_μm_eV": 1.68, "onset_above_band_gap_eV": 0.7, "onset_of_direct_absorption_at_10_per_μm_eV": 2.44, "direct_absorption_at_589_nm_per_μm": 4.3, "efficiency_of_an_ideal_solar_cell_0.5_μm_thick_by_direct_absorption_percent": 14.1}, "ground_state": {"method": "r²SCAN+rVV10", "program": "dft", "energy_above_hull_meV_per_atom": 12, "magnetic_order": "none"}, "notes_on_the_results": {"notes": ["Every transition is moved up by 0.29 eV, which makes the least direct gap 1.65 eV, as in HSE06. The band gap in HSE06 is 0.98 eV, and without phonons nothing is absorbed between the two.", "The transition across r²SCAN+rVV10's least direct gap, at Γ, is allowed: its Kane energy 2|p|²/m is 2.59 eV, as a mean over polarisations (0.00 across c and 7.8 along c).", "Some polarisation reaches 1 per μm at 1.65 eV, and at 2.09 eV all of them do, a spread of 0.44 eV. By axis, it is first reached at 2.09 eV across c and 1.65 eV along c.", "Up to 9 eV, the mean ε₂, smoothed by 0.1 eV, has peaks of 20 at 3.2 eV and 11 at 4.7 eV.", "Light of 589 nm lies above the direct gap, so the index there is the real part of a complex one, which we haven't tested and which can change fast with the wavelength. The mean index rises by 0.5997 from 656 to 486 nm, for an Abbe number of 4.3, which doesn't count, since the crystal absorbs at or near those wavelengths.", "Sunlight (AM1.5G) offers 49.1 mA/cm² above the band gap of 0.98 eV, of which a film 500 nm thick on a mirror, with no reflection at its front, absorbs 22.7 by direct transitions. With only the radiative loss of a perfect absorber with that gap, a film's efficiency would be 14.1%. With so indirect a gap a real film also absorbs with a phonon's help, as silicon does, and could be far more efficient.", "Spin–orbit coupling, which is left out, narrows the least direct gap by 0.15 eV, and may move the onsets by as much.", "The onsets share the error of HSE06's gap. In our tests on 27 semiconductors to which it gave under 1 eV, HSE06 missed the measured gap by 0.2 eV on average."]}, "run_times": {"this_property": ["HSE06 single point (6 atoms, 144 k-points): 11 s on 16 vCPUs (Intel Xeon).", "r²SCAN+rVV10 single point with independent-particle optics (6 atoms, 243 k-points, 67 bands, k·p interpolation between the k-points): 39 s on 4 vCPUs (Intel Xeon).", "r²SCAN+rVV10 single point with independent-particle optics (6 atoms, 243 k-points, 1 k-point for the optics, 20 empty bands): 17 s on 4 vCPUs (Intel Xeon).", "Together these used 6.7 vCPU-minutes."]}}